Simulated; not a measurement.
{"formula": "La2RhIr3Sb4", "space_group": "P-4m2", "property": "magnetic moments under pressure", "method": {"name": "r²SCAN, from cells of slightly less and more volume with the shape and atoms relaxed, at 0 K", "program": "dft", "known_error": "In our tests of r²SCAN on three strongly magnetic metals, the net moment's fall with pressure was within 12% of the measured one in two of them, but three times too small in YFe₂, and in 29 crystals whose d ln m/d ln V was 1 or more, another meta-GGA found no magnetic order in half, and typically differed by a factor of two in the rest."}, "notes": ["The values leave out spin–orbit coupling.", "The remaining notes are on the crystal's structure and ground state.", "The magnetic orders were compared without spin–orbit coupling, which is strong on Rh, and can change which is lowest."], "caution": "Some of these results are doubtful; see the notes after them.", "structure": {"cell": {"a": 4.585, "c": 10.428}, "sites": [["La", "2g", 0, 0.5, 0.2478], ["Rh", "1a", 0, 0, 0], ["Ir", "1b", 0.5, 0.5, 0], ["Ir", "2g", 0, 0.5, 0.6202], ["Sb", "1c", 0.5, 0.5, 0.5], ["Sb", "1d", 0, 0, 0.5], ["Sb", "2g", 0, 0.5, 0.8695]], "relaxed_in": "r²SCAN", "starting_structure": "a calculated one from the Alexandria database"}, "values": {"log_moment_slope_with_log_volume": 2.39, "hydrostatic_bulk_modulus_GPa": 135}, "ground_state": {"method": "r²SCAN", "program": "dft", "energy_above_hull_meV_per_atom": 6, "magnetic_order": "antiferromagnetic", "kind_of_order_is_decided_in_this_method": false}, "notes_on_the_results": {"notes": ["With 2% less and more volume (steps of 0.02 in ln V), and the shape and atoms relaxed, in the same magnetic order, the pressure changes by +2.83 and −2.57 GPa, which is a bulk modulus of 135 GPa. Each 1% of volume changes a by 0.39% and c by 0.22%.", "The integral of the spin density's size, which is 0.10 μB per atom, changes by −4.71% when squeezed and by +4.85% when stretched, so d ln m/d ln V is 2.39.", "Its elastic constants didn't settle whether the structure is mechanically stable, and these results are for it with its symmetry kept.", "The remaining notes are on the crystal's structure and ground state.", "The magnetic order is undecided, since the lowest states are too close to rank with confidence. DFT often gives a metal weak moments that the real one lacks, so this one's may not be real."]}, "run_times": {"this_property": ["r²SCAN relaxation in a fixed cell, 5 runs (20 atoms, 256 k-points, spin-polarised): from 96 s (3 steps) to 2.2 min (5 steps) on 16 vCPUs (AMD EPYC), summing to 9.4 min."]}}